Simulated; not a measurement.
{"formula": "ErScS3", "space_group": "Pnma", "property": "phonon spectrum", "method": {"name": "harmonic phonons by finite displacements in r²SCAN", "program": "Our DFT code for the forces and phonopy 4.13 for the interpolation, with our own scripts for the force constants and sums", "known_error": "In our tests of r²SCAN on insulators without moments, the highest optical frequency at Γ, without any longitudinal shift, was typically 1.3% from the measured one (91 crystals) and the entropy at 298 K 1.2% (62), with nine in ten within about 6 and 4%, but one soft polar mode was 30% too low."}, "notes": ["The force constants are from frozen waves at 8 distinct wavevectors, on a superlattice that is at least 12 Å across.", "The LO–TO splitting is from Born charges and ε∞ found by perturbation theory in our DFT code with r²SCAN.", "The optical frequencies at Γ are without the shift of the longitudinal modes.", "The sums over the modes are given whether or not the crystal survives to each temperature, and leave out anharmonicity and thermal expansion.", "The sums also lack the part of the 4f electrons that are held in the core.", "An instability between the calculated wavevectors could be missed, as could a weak one to a uniform strain.", "The Debye temperature is that of a Debye spectrum with the same mean frequency, and can lie far from the usual one, which rests on the sound waves.", "The dispersion's lines are in the reciprocal axes of the conventional cell, and run from Γ up to the wave that doubles the primitive cell. A point with * is interpolated, which is least sure for the lowest branches, and can make a real mode imaginary. At ζ = 0 the longitudinal modes have their shift for that direction.", "Wavevectors q are in the reciprocal axes of the conventional cell.", "Our tests of these vibrations against measurement had no crystal with a partly filled 4f shell in the core.", "The remaining notes are on the crystal's structure and ground state.", "Er is calculated as trivalent, with its 4f electrons held in the core, so their moment and levels are left out. Its PAW file is pslibrary's, regenerated with an added f projector that was set by agreement with VASP.", "The gap in r²SCAN is usually too narrow, but the 4f levels that are left out, above all Pr's and Tb's, can really lie inside a wide gap, and make the real one narrower still."], "structure": {"cell": {"a": 6.953, "b": 9.512, "c": 6.338}, "sites": [["Er", "4c", 0.101, 0.25, 0.458], ["Sc", "4a", 0, 0, 0], ["S", "4c", 0.4492, 0.25, 0.6483], ["S", "8d", 0.184, 0.5733, 0.676]], "relaxed_in": "r²SCAN", "starting_structure": "a calculated one from the Materials Project"}, "values": {"has_imaginary_modes": false, "highest_frequency_cm-1": 406, "optical_frequencies_at_gamma_cm-1": [25, 62, 68, 75, 76, 82, 88, 98, 105, 110, 110, 112, 120, 129, 141, 146, 155, 168, 170, 174, 177, 178, 184, 185, 186, 187, 205, 207, 209, 215, 218, 226, 241, 256, 260, 261, 269, 273, 275, 275, 276, 288, 288, 290, 293, 304, 304, 307, 307, 317, 318, 323, 328, 333, 336, 359, 362], "highest_longitudinal_frequency_at_gamma_cm-1": 406, "frequencies_at_zone_boundary_cm-1": {"q = (1/2, 0, 1/2)": [30, 30, 63, 63, 68, 68, 72, 72, 83, 83, 106, 106, 115, 115, 124, 124, 134, 134, 146, 146, 167, 167, 172, 172, 175, 175, 187, 187, 202, 202, 216, 216, 221, 221, 234, 234, 254, 254, 260, 260, 273, 273, 278, 278, 283, 283, 293, 293, 296, 296, 321, 321, 325, 325, 342, 342, 347, 347, 353, 353], "q = (1/2, 0, 0)": [32, 32, 62, 62, 68, 68, 79, 79, 88, 88, 98, 98, 99, 99, 145, 145, 149, 149, 153, 153, 166, 166, 172, 172, 190, 190, 191, 191, 201, 201, 209, 209, 213, 213, 243, 243, 252, 252, 255, 255, 266, 266, 280, 280, 282, 282, 287, 287, 302, 302, 312, 312, 315, 315, 325, 325, 365, 365, 392, 392], "q = (0, 0, 1/2)": [36, 36, 58, 58, 62, 62, 69, 69, 83, 83, 98, 98, 112, 112, 142, 142, 152, 152, 158, 158, 161, 161, 184, 184, 188, 188, 190, 190, 201, 201, 202, 202, 217, 217, 235, 235, 254, 254, 254, 254, 266, 266, 272, 272, 276, 276, 287, 287, 293, 293, 316, 316, 320, 320, 325, 325, 367, 367, 383, 383], "q = (0, 1/2, 0)": [36, 36, 46, 46, 56, 56, 71, 71, 92, 92, 96, 96, 115, 115, 123, 123, 144, 144, 150, 150, 167, 167, 176, 176, 183, 183, 191, 191, 203, 203, 205, 205, 226, 226, 228, 228, 242, 242, 266, 266, 275, 275, 278, 278, 289, 289, 299, 299, 305, 305, 310, 310, 320, 320, 332, 332, 356, 356, 364, 364], "q = (1/2, 1/2, 0)": [41, 41, 41, 41, 75, 75, 75, 75, 90, 90, 90, 90, 136, 136, 136, 136, 160, 160, 160, 160, 169, 169, 169, 169, 190, 190, 190, 190, 205, 205, 205, 205, 223, 223, 223, 223, 250, 250, 250, 250, 266, 266, 266, 266, 292, 292, 292, 292, 304, 304, 304, 304, 321, 321, 321, 321, 381, 381, 381, 381], "q = (0, 1/2, 1/2)": [52, 52, 53, 53, 66, 66, 75, 75, 78, 78, 81, 81, 141, 141, 149, 149, 151, 151, 153, 153, 163, 163, 182, 182, 185, 185, 189, 189, 196, 196, 213, 213, 223, 223, 230, 230, 246, 246, 248, 248, 264, 264, 266, 266, 278, 278, 290, 290, 299, 299, 312, 312, 323, 323, 326, 326, 373, 373, 380, 380], "q = (1/2, 1/2, 1/2)": [55, 55, 55, 55, 68, 68, 68, 68, 91, 91, 91, 91, 127, 127, 127, 127, 146, 146, 146, 146, 164, 164, 164, 164, 194, 194, 194, 194, 202, 202, 202, 202, 232, 232, 232, 232, 246, 246, 246, 246, 270, 270, 270, 270, 288, 288, 288, 288, 315, 315, 315, 315, 329, 329, 329, 329, 356, 356, 356, 356]}, "dispersion_cm-1": {"(ζ, 0, 0)": {"ζ = 0": [0, 0, 0, 25, 62, 68, 75, 76, 82, 88, 99, 105, 110, 110, 112, 120, 130, 141, 146, 163, 168, 170, 174, 177, 178, 185, 186, 187, 187, 205, 207, 209, 215, 219, 226, 256, 260, 261, 269, 273, 274, 275, 275, 276, 288, 288, 290, 301, 303, 304, 307, 307, 318, 323, 328, 332, 336, 359, 362, 406], "ζ = 1/4*": [29, 34, 37, 51, 67, 71, 72, 76, 80, 92, 95, 101, 109, 109, 123, 130, 136, 145, 149, 160, 160, 165, 175, 175, 185, 187, 192, 193, 196, 205, 208, 210, 211, 217, 230, 253, 257, 259, 261, 263, 264, 273, 277, 285, 286, 286, 288, 299, 300, 303, 304, 305, 315, 323, 328, 328, 345, 368, 374, 403], "ζ = 1/2": [32, 32, 62, 62, 68, 68, 79, 79, 88, 88, 98, 98, 99, 99, 145, 145, 149, 149, 153, 153, 166, 166, 172, 172, 190, 190, 191, 191, 201, 201, 209, 209, 213, 213, 243, 243, 252, 252, 255, 255, 266, 266, 280, 280, 282, 282, 287, 287, 302, 302, 312, 312, 315, 315, 325, 325, 365, 365, 392, 392]}, "(0, ζ, 0)": {"ζ = 0": [0, 0, 0, 25, 62, 68, 75, 76, 82, 88, 99, 108, 110, 112, 119, 120, 129, 141, 146, 155, 168, 170, 174, 177, 184, 185, 186, 187, 195, 207, 209, 215, 218, 220, 226, 241, 256, 260, 261, 269, 273, 275, 276, 282, 288, 290, 293, 303, 304, 307, 307, 316, 317, 323, 328, 333, 336, 359, 362, 367], "ζ = 1/4*": [19, 27, 36, 38, 56, 64, 70, 75, 89, 91, 92, 105, 112, 116, 120, 127, 128, 146, 152, 154, 161, 166, 170, 183, 183, 184, 187, 189, 198, 202, 213, 214, 218, 222, 228, 239, 243, 253, 261, 272, 273, 275, 277, 284, 286, 289, 293, 304, 305, 306, 307, 315, 317, 322, 329, 335, 342, 361, 364, 364], "ζ = 1/2": [36, 36, 46, 46, 56, 56, 71, 71, 92, 92, 96, 96, 115, 115, 123, 123, 144, 144, 150, 150, 167, 167, 176, 176, 183, 183, 191, 191, 203, 203, 205, 205, 226, 226, 228, 228, 242, 242, 266, 266, 275, 275, 278, 278, 289, 289, 299, 299, 305, 305, 310, 310, 320, 320, 332, 332, 356, 356, 364, 364]}, "(0, 0, ζ)": {"ζ = 0": [0, 0, 0, 25, 62, 68, 75, 76, 82, 88, 99, 105, 110, 110, 120, 120, 129, 141, 146, 155, 168, 170, 174, 178, 184, 185, 186, 186, 203, 205, 207, 209, 218, 222, 226, 241, 256, 260, 269, 273, 275, 275, 276, 280, 288, 288, 290, 293, 304, 306, 307, 313, 317, 318, 323, 328, 333, 359, 362, 399], "ζ = 1/4*": [25, 37, 39, 54, 59, 60, 70, 79, 82, 83, 89, 106, 112, 114, 127, 127, 140, 143, 159, 159, 165, 168, 170, 177, 182, 183, 188, 194, 203, 205, 206, 213, 217, 221, 229, 244, 249, 259, 262, 262, 265, 271, 275, 278, 278, 286, 287, 288, 297, 304, 308, 316, 318, 320, 322, 326, 353, 366, 369, 394], "ζ = 1/2": [36, 36, 58, 58, 62, 62, 69, 69, 83, 83, 98, 98, 112, 112, 142, 142, 152, 152, 158, 158, 161, 161, 184, 184, 188, 188, 190, 190, 201, 201, 202, 202, 217, 217, 235, 235, 254, 254, 254, 254, 266, 266, 272, 272, 276, 276, 287, 287, 293, 293, 316, 316, 320, 320, 325, 325, 367, 367, 383, 383]}}, "density_of_states": {"bin_width_cm-1": 25, "percent_of_modes": [0, 4, 8, 7, 4, 7, 9, 9, 9, 6, 9, 10, 9, 3, 5, 2, 0]}, "mean_frequency_cm-1": 206, "mean_frequency_by_element_cm-1": {"Er": 92, "Sc": 222, "S": 238}, "debye_temperature_of_the_mean_frequency_K": 394, "widest_gap_cm-1": 0, "zero_point_energy_meV_per_atom": 38.2, "vibrational_free_energy_meV_per_atom": {"50 K": 38, "100 K": 34, "200 K": 18, "298 K": -8, "600 K": -131, "1000 K": -352}, "vibrational_entropy_J_per_K_mol_atoms": {"50 K": 3.2, "100 K": 9.5, "200 K": 21.3, "298 K": 30.0, "600 K": 46.5, "1000 K": 59.1}, "isochoric_heat_capacity_J_per_K_mol_atoms": {"50 K": 5.6, "100 K": 13.1, "200 K": 20.4, "298 K": 22.7, "600 K": 24.3, "1000 K": 24.7}, "isochoric_specific_heat_at_298_K_J_per_g_K": 0.368, "mean_on_site_force_constant_N_per_m": {"Er": 115, "Sc": 149, "S": 118}, "rms_displacement_along_one_axis_at_298_K_Å": {"Er": 0.102, "Sc": 0.087, "S": 0.097}, "rms_displacement_along_one_axis_at_0_K_Å": {"Er": 0.038, "Sc": 0.046, "S": 0.052}, "rms_displacement_by_axis_at_298_K_Å": {"Er": {"a": 0.079, "b": 0.125, "c": 0.096}, "Sc": {"a": 0.081, "b": 0.088, "c": 0.091}, "S": {"a": 0.086, "b": 0.107, "c": 0.095}}}, "ground_state": {"method": "r²SCAN", "program": "our DFT code", "energy_above_hull_meV_per_atom": 16, "magnetic_order_without_4f_moments": "none"}, "notes_on_the_results": {"notes": ["The zone's boundary is listed only where a wave doubles the cell. The softest mode there has 71% of its kinetic energy on Er and 23% on S, and moves the atoms mostly along b. Er moves furthest.", "The spectrum has no gap wider than 6 cm⁻¹.", "The remaining notes are on the crystal's structure and ground state.", "The crystal's relaxation began in space group Pna2_1 with 20 atoms in the primitive cell, and ended within 0.03 Å of the higher symmetry of space group Pnma."]}, "run_times": {"this_property": ["Our DFT code, r²SCAN single point (20 atoms, 64 k-points): 52 s on 4 vCPUs (Intel Xeon).", "Our DFT code, r²SCAN single point, 80 runs: from 14 s (20 atoms, 64 k-points) to 2.1 min (40 atoms, 32 k-points) on 16 vCPUs, summing to 86 min.", "Our DFT code, r²SCAN DFPT permittivity and Born charges with their ground state (20 atoms, 36 k-points, 384-point k-mesh for the field's response in a reduced basis): 5.0 min on 16 vCPUs (Intel Xeon).", "phonopy, phonon spectrum and thermal properties from given force constants (20 atoms): 3 s on 4 vCPUs (AMD EPYC).", "phonopy, phonon density of states from given force constants (20 atoms): 2 s on 4 vCPUs (AMD EPYC).", "phonopy, phonon dispersion from given force constants (20 atoms): 2 s on 4 vCPUs (AMD EPYC).", "Together these used 24 vCPU-hours."]}}